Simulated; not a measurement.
{"formula": "C6H4Ag2N2O5", "space_group": "P2_1/c", "property": "point defect", "of": {"defect": "Cl on O's site", "site": ["O", "4e", 0.1827, 0.5153, 0.2465]}, "method": {"name": "r²SCAN+rVV10 supercell at one k-point, searched from several starting structures in PBEsol, relaxed in VASP, given its energies by single points in our DFT code, corrected for its size, and set against HSE06's band edges", "program": "VASP 6.6.1 for the supercells' structures, with our DFT code for their energies, our DFT code for the band edges and the permittivity, and pydefect 0.10.1 for the correction", "known_error": "Twenty donors' levels were 0.15 eV from measured ones on average, but the seven deeper than 0.1 eV were 0.4 off and the worst 1.4; formation energies were 0.5 eV off for Schottky and Frenkel pairs, nearly all in halides, and a like calculation of neutral oxygen vacancies was 0.8 eV off. All those tests but the oxygen vacancies' had VASP's energies for the supercells, and not our DFT code's. The cells weren't relaxed again in our DFT code, which would usually change the energies only slightly."}, "notes": ["Charges from +1 to −1 were calculated, in a supercell of 228 atoms whose images lie 12.1 Å apart. There, at one mean-value k-point, away from Γ, VASP relaxed 13 defect structures with PBEsol, and then, with r²SCAN+rVV10, the best at each charge that the defect held. A relaxation stops, often at its first step in the second functional, once it is predicted to gain under 4 meV more in the first or 8 meV in the second, and that gain is counted. One that runs out of steps may have up to 50 meV left. The size correction (after Kumagai and Oba) uses a static permittivity taken as 5.9 to 6.5 by axis. In our DFT code's perturbation theory with r²SCAN a polar vibration is too near zero in frequency to fix the permittivity, and that vibration is taken as real and very soft. Of three sites it is on the one that is lowest at a charge of +1, by 0.62 and 0.75 eV in PBEsol. Its other charges were started only there, and on another site its levels may differ. Of the five sites that O has, only three were calculated.", "The remaining notes are on the crystal's structure and ground state.", "r²SCAN+rVV10 puts Cu's and Ag's filled d levels too high, so such a compound's gap is typically 0.6 to 1.1 eV too narrow, and can close."], "caution": "Some of these results are doubtful; see the notes after them.", "structure": {"cell": {"a": 7.328, "b": 15.986, "c": 7.134, "beta": 113.2}, "sites": [["Ag", "4e", 0.0212, 0.1107, 0.4673], ["Ag", "4e", 0.2587, 0.604, 0.8402], ["C", "4e", 0.0412, 0.1891, 0.9873], ["C", "4e", 0.2276, 0.2194, 0.1588], ["C", "4e", 0.352, 0.0697, 0.2712], ["C", "4e", 0.3712, 0.1639, 0.285], ["C", "4e", 0.4225, 0.1697, 0.8276], ["C", "4e", 0.4347, 0.7247, 0.5473], ["O", "4e", 0.0121, 0.1112, 0.9759], ["O", "4e", 0.0681, 0.7423, 0.6337], ["O", "4e", 0.1827, 0.5153, 0.2465], ["O", "4e", 0.2732, 0.0374, 0.3819], ["O", "4e", 0.424, 0.0315, 0.1638], ["N", "4e", 0.255, 0.1981, 0.6834], ["N", "4e", 0.4616, 0.6927, 0.068], ["H", "4e", 0.1632, 0.5072, 0.372], ["H", "4e", 0.3259, 0.5241, 0.2868], ["H", "4e", 0.2993, 0.7031, 0.4263], ["H", "4e", 0.442, 0.1026, 0.8461]], "relaxed_in": "r²SCAN+rVV10", "starting_structure": "a measured one from the Crystallography Open Database"}, "values": {"host_band_gap_eV": 2.9, "stable_charges": [1, 0], "further_charges_may_be_stable": true, "transition_levels": [{"charges": "+1/0", "above_valence_band_eV": null, "below_conduction_band_eV": null}], "formation_energy_with_fermi_level_at_valence_band_top_eV": {"+1": -0.36, "0": null}, "formation_energy_with_fermi_level_in_mid_gap_eV": 1.09, "growth_for_these_energies": {"chemical_potentials_from_elements_at_0_K_eV": {"Cl": -1.48, "O": -2.08}, "in_equilibrium_with": ["the phases into which the crystal would decompose, in its place", "elemental C", "solid CO₂ from the Materials Project", "solid C₃H₃O₃N₃ from the Materials Project", "solid NH₄HCO₃ from the Materials Project", "solid NH₄Cl from the Materials Project"]}}, "ground_state": {"method": "r²SCAN+rVV10", "program": "our DFT code", "energy_above_hull_meV_per_atom": 235, "magnetic_order": "none"}, "notes_on_the_results": {"notes": ["Aligned by the mean electrostatic potential, HSE06's valence-band top lies 0.83 eV below r²SCAN+rVV10's, and its conduction-band bottom 0.46 eV above r²SCAN+rVV10's, whose gap is 1.61 eV with the supercell's settings. Unless it is said below, a deep level stays put while those edges move, so its depth changes by that edge's shift.", "The formation energies and levels are from single points in our DFT code with r²SCAN+rVV10, at the same k-point, on the structures that VASP relaxed: the perfect cell's and the defect's at a charge of +1. The elements' energies are our DFT code's too, as the chemical potentials are. The structures, the spins, the orbitals that decide which states count, the trapped electron's binding and the band masses are VASP's. So are r²SCAN's own gap and band edges above.", "The level (+1/0) isn't settled: at a charge of 0, the search for a trapped electron found only one that has at most a quarter of its orbital on any one atom, and whose depth this method can't give. Such a carrier can still be a small polaron that one atom shares with its neighbours. By r²SCAN or r²SCAN+rVV10, with the self-interaction taken out, most that we examined had over two thirds of their orbital on seven atoms. It isn't known whether the defect can turn negative.", "At a charge of +1, it has 2 H at 1.92 to 2.01 Å, where O had 2 H at 0.98 Å, and lies 0.4 Å off the site, and 2 H atoms have moved 1.0 to 1.3 Å away from the defect's site.", "By these energies the crystal can't form from H₂, N₂ and O₂ at 1000 K and 1 bar (−0.71 eV for H, −1.03 eV for N and −1.10 eV for O), so, of the growths that its competing phases allow, the one that needs the least of those gases is taken, whether or not it is the best. These energies put the crystal 235 meV per atom above its competing phases of other formulas, so it is taken as level with them, which narrows the chemical potentials' range or fixes them.", "At a charge of −1 the extra electrons spread widely from each of the search's usual starting structures that settled in PBEsol, whose conduction band lies too low. A DX centre isn't ruled out.", "These further numbers aren't settled. At a charge of 0 the search for a trapped electron found one that is bound by 1.43 eV, but only 21% of it lies on its leading atom. The distortion that traps the electron costs 0.48 eV, so that its light would peak at 0.98 eV.", "These numbers aren't settled, and are only for information. With the Fermi level at the valence-band top, the formation energy came out at 2.29 eV or less at a charge of 0. A bound isn't a run's energy, but that of the next charge with a weakly bound carrier added.", "With the Fermi level less than 0.36 eV above the valence-band top its energy is below zero, so it would form until it had pushed the Fermi level back. No growth is in equilibrium with so unstable a crystal. Its own atoms' chemical potentials are on average 0.24 eV higher than those that are used, and one element's may be many times that, which would shift the formation energies, but not the levels. The supercell's shape and volume were held, and the strain around this Cl reaches its images, so the formation energies may be too high or too low.", "Only the nearest neighbours are listed, so longer bonds may be left out. HSE06 often makes so wide a gap too narrow, by a few tenths of an eV or, in the widest, by over 2 eV, so levels may lie further from one edge or both than is given, and one just inside the true gap may be missed. The edges' error also passes into the formation energies of charged states, and of those with a shallow or localised carrier.", "The remaining notes are on the crystal's structure and ground state.", "Its volume ends 7% smaller than in the measured structure from which it began."]}, "run_times": {"this_property": ["Our DFT code, r²SCAN single point, 2 runs (76 atoms): 12 s (16 k-points) and 37 s (60 k-points) on 16 vCPUs (AMD EPYC).", "Our DFT code, r²SCAN single point with band energies, 3 runs (76 atoms): from 24 s (24 k-points, bands at 4 k-points) to 32 s (16 k-points, bands at 49 k-points) on 16 vCPUs (AMD EPYC), summing to 81 s.", "Our DFT code, HSE06 single point with band energies (76 atoms, 12 k-points, bands at 2 k-points): 6.3 min on 32 vCPUs (AMD EPYC).", "Our DFT code, r²SCAN DFPT Γ-point phonons, permittivity and Born charges with their ground state (76 atoms, 20 k-points, further k-points of its own for the field's response): 24 min on 16 vCPUs (AMD EPYC).", "Our DFT code, r²SCAN DFPT Γ-point phonons with their ground state (76 atoms, 84 k-points): 37 min on 16 vCPUs (Intel Xeon).", "pydefect, finite-size charge corrections, 25 runs: 2 to 11 s each on 4 vCPUs, summing to 1.9 min.", "Our DFT code, r²SCAN+rVV10 single point, 2 runs (228 atoms, 1 k-point): 99 s and 3.5 min (charged cell) on 4 vCPUs (Intel Xeon).", "Our DFT code, r²SCAN+rVV10 single point with band energies (76 atoms, 24 k-points, bands at 4 k-points): 87 s on 4 vCPUs (Intel Xeon).", "Its runs, timed or not, include those on the perfect crystal, and any on an element, but not those behind its hull of competing phases."]}}